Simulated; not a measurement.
{"formula": "MgPt2Zn", "space_group": "P4/mmm", "property": "electric field gradients and quadrupole couplings", "method": {"name": "r²SCAN", "program": "dft", "known_error": "These runs use's own PAW data, which differ from the ground state's."}, "notes": ["The gradients are for atoms at rest. Vzz is the tensor's principal value of largest size. A coupling is the size of eQVzz/h, for the isotope's tabulated quadrupole moment Q (Stone, IAEA, INDC(NDS)-0833, 2021).", "Spin–orbit coupling is left out, which can move the gradients at and beside Pt. In our tests it moved some heavy elements' by next to nothing, and Bi's in Bi₂Se₃ by over half.", "We haven't compared a gradient at Pt with measurement, so the known error doesn't cover it."], "caution": "Some of these results are doubtful; see the notes after them.", "structure": {"cell": {"a": 4.086, "c": 3.519}, "sites": [["Mg", "1a", 0, 0, 0], ["Pt", "2e", 0, 0.5, 0.5], ["Zn", "1c", 0.5, 0.5, 0]], "relaxed_in": "r²SCAN", "starting_structure": "a calculated one from the Alexandria database"}, "values": {"sites": {"Mg": {"Vzz_1e21_V_per_m2": -0.93, "asymmetry": 0.0, "isotope": "25Mg", "quadrupole_coupling_size_MHz": 4.46, "highest_NQR_line_MHz": 1.34}, "Pt": {"Vzz_1e21_V_per_m2": 21.5, "asymmetry": 0.07, "Vzz_axis": "along c"}, "Zn": {"Vzz_1e21_V_per_m2": -1.66, "asymmetry": 0.0, "isotope": "67Zn", "quadrupole_coupling_size_MHz": 4.88, "highest_NQR_line_MHz": 1.46}}}, "ground_state": {"method": "r²SCAN", "program": "dft", "energy_above_hull_meV_per_atom": 0, "magnetic_order": "none"}, "notes_on_the_results": {"notes": ["By Löwdin's projections in the DFT code, Pt's d orbitals hold 9.36 electrons, and dxy + dx²−y² − (dxz + dyz)/2 − dz² is −0.07, with z along the axis of Vzz. These counts move charge from anions to cations, so they compare only between sites with like neighbours, and to about 0.03 electron. A positive imbalance makes Vzz more positive, but uneven p orbitals, which aren't counted, often outweigh it.", "The gradient at Pt is what is left of large parts that cancel.", "At Mg and Zn, a coarser mesh of k-points may change the gradient by up to a quarter, or by 0.04 × 10²¹ V/m² where it is small."]}, "run_times": {"this_property": ["r²SCAN single point with electric field gradients (4 atoms, 16,800 k-points): 52 s on 4 vCPUs (Intel Xeon).", "r²SCAN single point with electric field gradients on a coarser k-mesh as a check (4 atoms, 6,272 k-points): 36 s on 4 vCPUs (Intel Xeon).", "r²SCAN single point (4 atoms, 3,328 k-points): 24 s on 4 vCPUs (AMD EPYC).", "Together these used 7.5 vCPU-minutes."]}}